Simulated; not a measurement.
{"conductor": "MoSi2 (C11b)", "grain_boundary": "asymmetric 50° boundary (-3 0 1)/(-5 -1 8)", "series": ["Asymmetric high-angle grain boundaries in MoSi2 (C11b)"], "method_of_the_energies": "Plane-wave PAW DFT in our DFT code, at 0 K, without vibrations or spin–orbit coupling. The periodic cell has 174 atoms, and two boundaries about 16 Å apart, which an inversion makes alike. r²SCAN relaxed its atoms (to 0.015 eV/Å, on a coarser mesh, and without the program's test for saddles) and its third vector. The energies are single points on a mesh of 28 k-points in the whole zone, in a single layer along the normal, with a Gaussian smearing of 0.15 eV extrapolated to none, and with the search for lower electronic states on. Those in PBEsol and RPBE are on r²SCAN's structures, scaled evenly to each method's own bulk volume. The plane waves fade out smoothly around 450 eV in r²SCAN, 450 eV in PBEsol and 450 eV in RPBE. The boundary's energy is the excess over the perfect crystal, strained as each grain is, on the same k-points in the plane, so that much of their error cancels.", "method_of_the_resistance": "Landauer transmission at zero bias between two semi-infinite perfect crystals, from plane-wave PAW DFT in our DFT code, in r²SCAN, PBEsol and LAK (the meta-GGA of Lebeda, Aschebrock and Kümmel), all on one structure. The junction's potential comes from a slab of 315 atoms, with about 20 Å or more of each crystal, k-points that span 38 Å or more, a Gaussian smearing of 0.1 eV and no search for lower electronic states. Each crystal's potential comes from a bulk run of its own. The plane waves fade out smoothly around 450 eV in r²SCAN, 300 eV in PBEsol and 570 eV in LAK. The conductance per area, G, is averaged over the electrons' energies at 300 K, with the atoms at rest, and is summed over 170 inequivalent k-points in r²SCAN, on a fixed mesh of 24×14. With G₁ and G₂ the perfect crystals' ballistic conductances, the specific resistance is 1/G − (1/G₁ + 1/G₂)/2, a formula that takes the arriving electrons' directions to be randomised. 1 fΩ m² is 10⁻¹⁵ Ω m². The junction is one boundary of the periodic cell, cut midway to the next on each side, and not relaxed again. The program's second, refined self-consistent run was left out.", "structure_found_by": "Learned potentials only proposed the structures. 4 independent searches, and one more from their best, made 14,400 trials on the learned PET-MAD-XS, many with annealing, that varied the grains' slide and the boundary's number of atoms, and exchanged unlike atoms, at the crystal's own composition. The learned PET-MAD ranked the best, and another learned potential annealed the lowest again. r²SCAN relaxed 17 candidates, and this is the lowest that ended soundly, as the relaxation's mesh ranked them. No larger repeat was tried, and the search kept the boundary to a layer about 10 Å thick.", "tests": "These tests began from our usual meshes, which have a single layer of k-points along the normal. We tested one randomly drawn high-angle boundary in each of nine conductors, in r²SCAN. Grains about 1.7 times as thick changed the energy by at most 3%. Outside MoSi2, they changed the resistance by 4% in Cu and by under 2% in the rest. In six, 18 Å of each crystal in place of 11, and a finer sum over k-points, each changed the resistance by under 1%. MoSi2's changed by 7% with a longer slab and by 2% with a finer sum. Searches twice as long, from other seeds, changed the energy by at most 1.9% for eight boundaries in elemental metals and eight in compounds, but two of their resistances by 5 and 9%. For one boundary each in CoAl, RhAl, IrAl, NiSi and NiSi2, 22 Å of each crystal in place of 15 changed the resistance by at most 0.4%, though a crystal's potential had strayed by up to 0.5 eV. On 15 ordered grain boundaries in 11 conductors, 25 Å of each crystal in the slab changed the resistance by at most 0.5%. As a second code, SIESTA with TBtrans repeated 21 of our smaller general boundaries and faults in PBEsol, on the same structures and by the same formula. Of those, 9 had guests, and all were drawn at random. Our DFT code's whole resistance differed from SIESTA's by a median 0.9%, and by at most 19%.", "lab_check": "We found no usable measurement of the resistance of a boundary or fault in such a compound. On elemental metals' clean boundaries this method missed its lab check, as in earlier studies, since real polycrystals resisted up to several times as much. These energies haven't been compared with measurements.", "geometry": {"chosen": "At random, from the boundaries with unlike planes on the two sides that fit a small periodic cell, are turned by over 15° and lie over 10° from a symmetric one. It stands for a general boundary, but isn't a draw from a real film's.", "lower grain": {"plane": "(-3 0 1)", "along_x": "[0 -1 0]"}, "upper grain": {"plane": "(-5 -1 8)", "along_x": "[-1 -3 -1]"}, "disorientation_deg": 50, "that_smallest_equivalent_rotation's_axis_from_the_boundary's_normal_deg": 33, "largest_strain_of_either_grain_in_the_plane_percent": 0.12, "r²SCAN_lattice_constants_A": [3.202, 3.202, 7.818]}, "doubts": ["Some of these results are doubtful; see the notes after them."], "energy_J_m2": {"r²SCAN": 2.33, "PBEsol": 2.39, "RPBE": 2.12}, "resistance": {"r²SCAN": {"specific_resistance_fOhm_m2": 53.9, "conductance_per_fOhm_m2": 0.01611, "perfect_crystal's_ballistic_conductance_per_fOhm_m2": {"lower grain": 0.114, "upper grain": 0.133}, "percent_of_channels_reflected": {"lower grain": 85.8, "upper grain": 87.9}, "percent_that_must_reflect_for_want_of_a_channel_at_the_same_wavevector_of_this_cell": {"lower grain": 60.0, "upper grain": 66.0}, "change_in_the_resistance_on_every_other_k_point_percent": 0.2}, "PBEsol": {"specific_resistance_fOhm_m2": 38.5, "conductance_per_fOhm_m2": 0.02182, "perfect_crystal's_ballistic_conductance_per_fOhm_m2": {"lower grain": 0.125, "upper grain": 0.148}, "percent_of_channels_reflected": {"lower grain": 82.6, "upper grain": 85.3}, "percent_that_must_reflect_for_want_of_a_channel_at_the_same_wavevector_of_this_cell": {"lower grain": 55.0, "upper grain": 62.0}, "change_in_the_resistance_on_every_other_k_point_percent": -0.1}, "LAK": {"specific_resistance_fOhm_m2": 73.9, "conductance_per_fOhm_m2": 0.01206, "perfect_crystal's_ballistic_conductance_per_fOhm_m2": {"lower grain": 0.104, "upper grain": 0.118}, "percent_of_channels_reflected": {"lower grain": 88.4, "upper grain": 89.8}, "percent_that_must_reflect_for_want_of_a_channel_at_the_same_wavevector_of_this_cell": {"lower grain": 64.0, "upper grain": 68.0}, "change_in_the_resistance_on_every_other_k_point_percent": 5.3}}, "its_range_across_methods_as_percent_of_their_mean": 63.9, "resistivity_that_one_such_boundary_across_a_line_every_10_nm_would_add_uOhm_cm": {"r²SCAN": 539, "PBEsol": 385, "LAK": 739}, "resistance_over_that_of_a_wall_that_scatters_every_electron_at_random": {"r²SCAN": 6.6, "PBEsol": 5.2, "LAK": 8.2}, "copper_by_the_same_methods": {"of": "the mean of six asymmetric high-angle grain boundaries", "specific_resistance_fOhm_m2": {"r²SCAN": 0.185, "PBEsol": 0.184, "LAK": 0.19}, "this_one's_over_that": {"r²SCAN": 290, "PBEsol": 210, "LAK": 390}}, "another_form_of_this_boundary": {"about": "In r²SCAN, the next form, as the relaxation's mesh ranked them.", "energy_J_m2": 2.35, "specific_resistance_fOhm_m2": 49.6}, "the_boundary": {"about": "In r²SCAN, against the perfect crystal with as many atoms. An atom is disturbed if its dozen or so nearest neighbours lie, as a root mean square, over 0.26 Å from their places on either side, where one of the wrong element counts as missing.", "repeat's_area_A2": 75.8, "excess_volume_A3_per_A2": 0.39, "disturbed_atoms_per_nm2": 47.5, "thickness_of_their_layer_A": 7.3, "change_in_pairs_within_2.92_A_per_nm2": {"Si–Si": -9.2, "Si–Mo": -22.4, "Mo–Mo": 1.3}, "shortest_distances_A": {"Si–Si": {"here": 2.33, "in_the_bulk": 2.58}, "Si–Mo": {"here": 2.41, "in_the_bulk": 2.6}, "Mo–Mo": {"here": 2.71, "in_the_bulk": 3.2}}, "roomiest_hole's_distance_to_its_atoms_A": {"here": 2.28, "in_the_bulk": 1.73}}, "structure": {"repeat_in_the_plane_A": [[6.3998, 0.0, 0.0], [-1.5868, 11.848, 0.0]], "lower_crystal": {"fills_the_heights_below_A": 0.0, "vectors_A": [[-3.1999, 0.0, 0.0], [1.5868, -11.848, 0.0], [1.5954, -4.0938, 1.0574]], "atoms_A": [["Mo", 1.609, 7.971, -0.529], ["Si", 1.612, 10.571, -0.174], ["Si", 1.614, 13.125, 0.174]]}, "atoms_between_A": [["Si", 3.202, 1.278, 0.176], ["Si", 0.002, 1.279, 0.177], ["Mo", 0.005, 3.877, 0.53], ["Mo", 3.204, 3.876, 0.533], ["Si", 3.211, 6.476, 0.882], ["Si", 0.006, 6.477, 0.882], ["Si", 3.21, 9.035, 1.229], ["Si", 0.01, 9.033, 1.229], ["Mo", 0.01, 11.634, 1.577], ["Mo", 3.212, 11.632, 1.59], ["Si", 1.598, 2.381, 1.95], ["Si", 4.808, 2.381, 1.952], ["Si", 1.606, 4.935, 2.288], ["Si", 4.808, 4.933, 2.299], ["Mo", 4.805, 7.536, 2.633], ["Mo", 1.61, 7.542, 2.636], ["Si", 4.812, 10.139, 2.99], ["Si", 1.603, 10.142, 2.998], ["Si", 3.189, 0.852, 3.344], ["Si", 0.001, 0.848, 3.363], ["Mo", 0.013, 3.446, 3.692], ["Mo", 3.201, 3.443, 3.708], ["Si", 0.028, 6.044, 4.043], ["Si", 3.205, 6.045, 4.045], ["Si", 3.203, 8.623, 4.379], ["Si", 0.025, 8.611, 4.404], ["Mo", 0.017, 11.2, 4.722], ["Mo", 3.2, 11.211, 4.769], ["Si", 4.793, 1.953, 5.137], ["Si", 1.592, 1.96, 5.173], ["Si", 1.65, 4.509, 5.482], ["Si", 4.77, 4.501, 5.485], ["Mo", 4.808, 7.107, 5.739], ["Mo", 1.638, 7.113, 5.816], ["Si", 4.777, 9.685, 6.134], ["Si", 1.607, 9.644, 6.265], ["Si", 3.171, 0.417, 6.423], ["Si", -0.023, 0.43, 6.548], ["Mo", -0.016, 3.067, 6.783], ["Mo", 3.185, 3.008, 6.92], ["Si", 0.027, 5.677, 6.994], ["Si", 3.257, 5.617, 7.115], ["Si", 3.349, 8.234, 7.572], ["Mo", -0.079, 10.702, 7.764], ["Si", -0.064, 8.131, 7.766], ["Mo", 3.171, 10.828, 7.931], ["Si", 4.995, 1.671, 8.278], ["Si", 1.27, 2.37, 8.742], ["Si", 2.899, 0.683, 8.846], ["Si", -0.016, 4.57, 9.05], ["Mo", 2.168, 6.561, 9.13], ["Si", 2.724, 4.214, 9.239], ["Si", 4.858, 11.168, 9.663], ["Mo", 4.685, 8.679, 9.704], ["Si", 4.632, 6.183, 9.918], ["Mo", 0.754, 10.632, 10.337], ["Si", 0.633, 8.142, 10.38], ["Si", 4.693, 3.294, 10.477], ["Mo", 4.732, 0.842, 10.666], ["Si", 0.801, 5.624, 11.031], ["Si", 3.076, 10.08, 11.069], ["Mo", 0.7, 3.021, 11.204], ["Si", 3.057, 7.594, 11.344], ["Si", 0.799, 0.421, 11.617], ["Mo", 3.128, 4.952, 11.685], ["Si", -0.873, 9.617, 11.959], ["Si", 3.064, 2.351, 12.086], ["Mo", -0.899, 7.02, 12.266], ["Si", 1.552, 11.662, 12.465], ["Si", 5.509, 4.457, 12.631], ["Mo", 1.518, 9.06, 12.881], ["Si", 5.523, 1.867, 12.954], ["Si", 1.519, 6.531, 13.213], ["Mo", 3.924, 11.142, 13.355], ["Si", 1.515, 3.913, 13.477], ["Si", 3.896, 8.553, 13.692], ["Mo", 1.51, 1.346, 13.885], ["Si", 3.923, 5.951, 14.02], ["Si", -0.081, 10.606, 14.239], ["Mo", 3.902, 3.38, 14.381], ["Si", -0.093, 8.003, 14.565], ["Si", 3.909, 0.805, 14.761], ["Mo", -0.092, 5.423, 14.916], ["Si", 2.328, 10.055, 15.097], ["Si", -0.107, 2.846, 15.281], ["Mo", 2.319, 7.464, 15.461], ["Si", 6.312, 0.253, 15.628]], "upper_crystal": {"fills_the_heights_above_A": 15.719, "vectors_A": [[-6.3998, 0.0, 0.0], [1.5868, -11.848, 0.0], [2.4033, 2.0454, 0.5283]], "atoms_A": [["Mo", 7.908, 9.094, 12.813], ["Si", 6.304, 10.608, 14.23], ["Si", 4.727, 12.095, 15.623]]}}, "notes_on_the_results": {"doubts": ["This conductor has so few channels that over a quarter find none across the boundary at the same wavevector of this repeat. A boundary with no short repeat may resist quite differently.", "In r²SCAN another form, within 0.02 J/m² of this one, resists 8% less.", "In r²SCAN, PBEsol and LAK: a crystal has few channels. "]}, "run_times": ["r²SCAN relaxation of the bulk, in our DFT code (3 atoms): 53 s on 16 vCPUs (AMD EPYC).", "r²SCAN relaxation of the two strained crystals, in our DFT code (3 atoms): 29 s on one H100.", "search for the boundary's low forms, on the learned potentials PET-MAD-XS and PET-MAD, 5 runs: 5,458 to 5,485 s each on 32 vCPUs (AMD EPYC, Intel Xeon).", "anneals by molecular dynamics, and relaxations with a learned potential, and not DFT, 3 runs (174 to 186 atoms): 522 to 700 s each on one shared H100.", "r²SCAN relaxation of a form of the boundary, in our DFT code, 17 runs (174 to 186 atoms): 12 to 19 s each on one H100.", "r²SCAN single points of the grains' perfect crystals, in our DFT code, 2 runs (3 atoms): 9 to 19 s each on one H100.", "r²SCAN single point of the bicrystal, in our DFT code, 2 runs (174 to 180 atoms): 32 to 38 s each on one H100.", "PBEsol relaxation of the bulk, in our DFT code (3 atoms): 36 s on 16 vCPUs (AMD EPYC).", "PBEsol single point of the bicrystal, in our DFT code (174 atoms): 20 s on one H100.", "PBEsol single points of the grains' perfect crystals, in our DFT code (3 atoms): 11 s on one H100.", "RPBE relaxation of the bulk, in our DFT code (3 atoms): 35 s on 16 vCPUs (AMD EPYC).", "RPBE single point of the bicrystal, in our DFT code (174 atoms): 21 s on one H100.", "RPBE single points of the grains' perfect crystals, in our DFT code (3 atoms): 21 s on one H100.", "r²SCAN transmission in our DFT code, 2 runs (315 to 318 atoms): 222 to 228 s each on one H100.", "PBEsol transmission in our DFT code (315 atoms): 216 s on one H100.", "LAK transmission in our DFT code (315 atoms): 287 s on one H100."]}